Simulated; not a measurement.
{"formula": "RbPbScF6", "space_group": "Imma", "property": "spin–orbit splittings at the band edges", "method": {"name": "r²SCAN with spin–orbit coupling", "program": "dft", "known_error": "In our tests on 11 semiconductors with no atom heavier than tellurium, r²SCAN's split-off energies were typically 5% under the measured ones (in Carrier and Wei, arXiv:cond-mat/0403409), while its gaps are usually too narrow, and its spin splittings have had only one test against measurement (Sakano et al., arXiv:1205.3005)."}, "notes": ["The bands, and so the gap, were made self-consistent with spin–orbit coupling, with no atom moved.", "The crystal has an inversion, which with time reversal keeps every level twofold, so no band's spins are split.", "Coordinates of k are in the reciprocal axes of the conventional cell.", "The remaining notes are on the crystal's structure and ground state.", "The gap of a halide in r²SCAN is typically 25 to 35% too narrow, by our tests.", "With spin–orbit coupling a gap in r²SCAN is usually too narrow, so it needn't be nearer the real one than the gap without."], "structure": {"cell": {"a": 7.733, "b": 7.927, "c": 10.601}, "sites": [["Rb", "4e", 0, 0.25, 0.594], ["Pb", "4a", 0, 0, 0], ["Sc", "4c", 0.25, 0.25, 0.25], ["F", "4e", 0, 0.25, 0.1887], ["F", "4e", 0, 0.25, 0.8732], ["F", "16j", 0.2165, 0.0734, 0.3816]], "relaxed_in": "r²SCAN", "starting_structure": "a calculated one from the Alexandria database"}, "values": {"r²SCAN_gap_without_the_coupling_eV": 4.59, "r²SCAN_gap_with_the_coupling_eV": 4.24, "valence_top_at": "zone-boundary point k = (0, 0, 1)", "conduction_bottom_at": "zone-boundary point k = (0, 0, 1)", "valence_spin_splitting_meV": 0, "valence_spin_splitting_coefficient_α_eV_Å": 0, "conduction_spin_splitting_meV": 0, "conduction_spin_splitting_coefficient_α_eV_Å": 0}, "ground_state": {"method": "r²SCAN", "program": "dft", "energy_above_hull_meV_per_atom": 52, "magnetic_order": "none"}, "notes_on_the_results": {"notes": ["Without the coupling, neither edge is a threefold level that lies clear of the other bands, so no split-off energy is given."]}, "run_times": {"this_property": ["r²SCAN+SOC single point with band energies (18 atoms, 3×3×3 k-mesh, with a search for the band edges over many further k-points): 11 s on 16 vCPUs (Intel Xeon)."]}}